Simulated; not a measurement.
{"formula": "CsCuCmS3", "space_group": "Cmcm", "property": "relaxed structure and formation energy", "method": {"name": "r²SCAN+rVV10", "program": "dft", "known_error": "On compounds of Pa to Cm in our tests, with or without rVV10, it missed over 50 measured formation enthalpies by 0.07 to 0.08 eV per atom and 147 volumes by 2.2% on average."}, "notes": ["DFT took every step of the relaxation. No distortion of lower symmetry was looked for, except any that an order of spins or orbitals brings, so the crystal may be unstable against one.", "The values with spin–orbit coupling rest on a further run, with no atom moved and the spins started along c. All the others leave it out. With Pa to Cm we haven't tested the coupling's effect on the formation energy against measurement, and it can differ much between functionals and between programs.", "The hull is built from a list of measured and predicted phases of these elements, in the same method. Most of those were relaxed by a learned potential and then loosely by DFT, which in a few left the potential's cell as it was.", "In our tests the cohesive energies of 22 transition metals missed by 0.4 eV per atom on average, and a compound carries its elements' errors in proportion.", "In our tests the cohesive energies of Th to Cm missed by up to 1 eV per atom.", "The density takes Cm's mass number as 247.", "The states at the Fermi level are averaged over about 0.1 eV.", "A label such as S1 counts that element's sites, in the structure's order.", "Our list of phases has no other structure of this formula, so none was compared.", "Nearly all the compounds of Cm from which the hull is built are copies of like elements' compounds, so a missing competing phase is likelier than usual.", "Curium has no stable isotope, so this crystal is radioactive."], "caution": "Some of these results are doubtful; see the notes after them.", "values": {"formation_energy_eV_per_atom": -1.459, "energy_above_hull_meV_per_atom": 27, "cohesive_energy_eV_per_atom": 4.51, "band_gap_eV": 0.0, "states_at_fermi_level_per_eV_per_atom": 0.51, "unenhanced_sommerfeld_coefficient_mJ_per_K2_per_mol_of_atoms": 1.21, "density_g_per_cm3": 5.68, "volume_Å3_per_atom": 26.28, "magnetic_order": "ferrimagnetic", "kind_of_order_is_decided_in_this_method": false, "net_moment_μB_per_formula_unit": 6.0, "formation_energy_with_spin_orbit_eV_per_atom": -1.458, "band_gap_with_spin_orbit_eV": 0.0, "states_at_fermi_level_with_spin_orbit_per_eV_per_atom": 0.51, "dimensions_of_bonding": 3, "is_polar": false, "nearest_neighbours_Å": {"Cu–S": 2.29, "Cm–S": 2.72, "Cs–S": 3.51}, "neighbours": {"Cs": "8 S (2 at 3.51, 4 at 3.56 and 2 at 3.74 Å)", "Cu": "4 S (2 at 2.29 and 2 at 2.37 Å) [CuS₄ tetrahedron, angles 106 to 121°]", "Cm": "6 S (2 at 2.72 and 4 at 2.75 Å) [CmS₆ octahedron, angles 85 to 95°]", "S1": "2 Cu at 2.37 Å (115° apart), 2 Cm at 2.72 Å and 2 Cs at 3.51 Å", "S2": "1 Cu at 2.29 Å, 2 Cm at 2.75 Å and 3 Cs (2 at 3.56 and 1 at 3.74 Å)"}, "shortest_distances_of_other_pairs_Å": {"Cu–Cm": 3.37, "Cs–Cu": 3.86, "Cs–Cs": 3.98, "Cu–Cu": 3.98, "Cm–Cm": 3.98}, "lowest_mixture_of_other_formulas": [{"formula": "CsCuCm2S4", "space_group": "Cmcm", "share_of_atoms": 0.476, "formation_energy_eV_per_atom": -1.832, "structure_is_by_analogy": true}, {"formula": "CsCu3S3", "space_group": "Pm-3n", "share_of_atoms": 0.25, "formation_energy_eV_per_atom": -0.623, "structure_is_from": "Alexandria"}, {"formula": "CsCmS2", "space_group": "P6_3/mmc", "share_of_atoms": 0.191, "formation_energy_eV_per_atom": -2.062, "structure_is_by_analogy": true}, {"formula": "Cs2S5", "space_group": "P2_12_12_1", "share_of_atoms": 0.083, "formation_energy_eV_per_atom": -0.779, "structure_is_from": "the Materials Project"}], "energy_above_that_mixture_meV_per_atom": 27}, "structure": {"cell": {"a": 3.985, "b": 14.953, "c": 10.584}, "sites": [["Cs", "4c", 0, 0.2641, 0.25], ["Cu", "4c", 0, 0.5432, 0.25], ["Cm", "4a", 0, 0, 0], ["S", "4c", 0, 0.9575, 0.25], ["S", "8f", 0, 0.3812, 0.5623]], "relaxed_in": "r²SCAN+rVV10", "before_relaxation": {"source": "a guess, made by putting other elements into another crystal's structure, with its cell estimated from like compounds, by learned potentials and a fit to DFT's volumes", "space_group": "Cmcm", "cell": {"a": 4.053, "b": 15.335, "c": 10.683}, "sites": [["Cs", "4c", 0, 0.2594, 0.25], ["Cu", "4c", 0, 0.5344, 0.25], ["Cm", "4a", 0, 0, 0], ["S", "4c", 0, 0.9541, 0.25], ["S", "8f", 0, 0.3858, 0.5703]]}}, "notes_on_the_results": {"notes": ["Through its 4 S, Cu shares edges with 4 Cm, and corners with 2 Cu (Cu–S–Cu 115°). Through its 6 S, Cm shares edges with 4 Cu and 2 Cm, and corners with 2 Cm (Cm–S–Cm 153°). That count leaves out Cs.", "The formation energy is relative to bcc Cs, fcc Cu, antiferromagnetic distorted double hcp Cm and orthorhombic S₈.", "The relaxed crystal is itself among the listed phases, one built by analogy with a form of CsCeCuS₃.", "The magnetic order is undecided, since the lowest states are too close to rank with confidence.", "r²SCAN+rVV10 can choose the wrong magnetic order in a metal."]}, "run_times": {"relaxation_and_ground_state": ["r²SCAN+rVV10 single point (12 atoms, 48 k-points, spin-polarised): 2.1 min on 4 vCPUs (Intel Xeon).", "r²SCAN+rVV10 single point, 13 runs (spin-polarised): from 12 s (12 atoms, 144 k-points, light settings) to 3.5 min (24 atoms, 160 k-points) on 16 vCPUs, summing to 15 min.", "r²SCAN+rVV10 relaxation (12 atoms, 120 k-points, spin-polarised, 7 steps): 77 s on 16 vCPUs (AMD EPYC).", "r²SCAN+rVV10 single point with band energies, 2 runs (12 atoms, 320 k-points, spin-polarised): 52 s (bands at 160 k-points) and 86 s (bands at 8 k-points) on 16 vCPUs.", "r²SCAN+rVV10 single point with density of states (12 atoms, 81 k-points, 648-point k-mesh for the density of states, spin-polarised): 56 s on 16 vCPUs (Intel Xeon).", "r²SCAN+rVV10+SOC single point with density of states (12 atoms, 81 k-points, 648-point k-mesh for the density of states): 11 min on 16 vCPUs (Intel Xeon).", "Together these used 8.5 vCPU-hours."]}}